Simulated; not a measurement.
{"formula": "CrFe5Al6", "space_group": "Cmmm", "property": "orbital make-up of the electronic states", "method": {"name": "r²SCAN, with Löwdin's projections of the states", "program": "our DFT code", "known_error": "In our tests on 61 crystals, our DFT code and VASP agreed within 0.05 eV on a centre and 1 point on a share nine times in ten, but another choice of orbitals often changes a share by 10 to 60% of itself, and typically moves a centre by 0.1 eV, or by 0.3 for an early metal's d and 0.7 for a metal's p."}, "notes": ["Our DFT code projects the states on free atoms' orbitals, made orthogonal by Löwdin's method, and our own script averages over energy, so counts and shares are approximate.", "A shell's centre is the mean energy of the middle 80% of its filled states, over all its element's atoms, and its marks are the means around their 10% and 90% points. Its count includes its share of the bonds, so a formally empty shell has one too.", "Energies are from the Fermi level, and states are counted down to −12 eV, or −17 for Cr 3d and Al 3p. A shell may have gaps between its marks, so its centre is a mean and needn't be a level. Weight in a distant band can pull a mark far out, and the centre too.", "Densities of states are of both spins, and are converged to about 5%, except beside narrow peaks and in dips. Those at the Fermi level are averaged over about 0.1 eV, so beside a steep edge they take in its tail.", "The rest of the states lies in shells that aren't named, such as most elements' outer s, or in no orbital, as between the atoms. Most metals' empty p shells aren't projected on, so their neighbours' counts and shares take in part of that weight.", "The remaining notes are on the crystal's structure and ground state.", "r²SCAN puts the magnetic metals Cr, Fe and Co too low in energy beside many of their compounds, so one that has been made can seem unstable, most of all where that element is among its competing phases.", "r²SCAN can give a metal moments that are too large, or that the real one lacks, and can choose the wrong order."], "caution": "The crystal's structure or ground state is in some doubt; see the notes after the results.", "values": {"filled_shells": {"Cr 3d": {"electrons_per_atom": 5.3, "centre_eV": -1.8, "lower_mark_eV": -4.3, "upper_mark_eV": -0.5}, "Fe 3d": {"electrons_per_atom": 6.8, "centre_eV": -2.74, "lower_mark_eV": -4.6, "upper_mark_eV": -0.9}, "Al 3p": {"electrons_per_atom": 2.5, "centre_eV": -4.06, "lower_mark_eV": -8.0, "upper_mark_eV": -1.1}}, "states_at_the_fermi_level_per_eV_per_atom": 0.5, "mean_states_per_eV_per_atom_in_ranges_from_the_fermi_level": {"−1.5 to 0 eV": 0.66, "−0.3 to 0 eV": 0.5, "0 to 0.3 eV": 0.46, "0 to 1.5 eV": 0.65}, "shares_at_the_fermi_level_percent": {"Fe 3d": 57, "Al 3p": 18, "Cr 3d": 17, "the rest": 8}, "states_at_the_fermi_level_per_eV_per_atom_of_its_element": {"Cr 3d": 1.04, "Fe 3d": 0.68, "Al 3p": 0.18}}, "structure": {"cell": {"a": 3.779, "b": 11.369, "c": 7.274}, "sites": [["Cr", "2a", 0, 0, 0], ["Fe", "2d", 0, 0, 0.5], ["Fe", "4i", 0, 0.3295, 0], ["Fe", "4j", 0, 0.3308, 0.5], ["Al", "4l", 0, 0.5, 0.249], ["Al", "8n", 0, 0.1669, 0.2496]], "relaxed_in": "r²SCAN", "starting_structure": "a calculated one from the Alexandria database"}, "ground_state": {"method": "r²SCAN", "program": "our DFT code", "energy_above_hull_meV_per_atom": 35, "magnetic_order": "ferrimagnetic"}, "notes_on_the_results": {"notes": ["Within 1.5 eV of the Fermi level the density of states, per eV and atom and averaged over about 0.1 eV, is highest (0.99) at −1.40 eV. Within 1.5 eV of the Fermi level it is lowest (0.34) at +0.35 eV.", "The remaining notes are on the crystal's structure and ground state.", "The crystal's relaxation moved far from the starting structure.", "Against the structure on which the magnetic orders were first compared, the lowest one's relaxation strains the crystal by up to 7.0% and shifts atoms by up to 0.07 Å."]}, "run_times": {"this_property": ["Our DFT code, r²SCAN single point with density of states (12 atoms, 500 k-points, 2,916-point k-mesh for the density of states, spin-polarised): 75 s on 16 vCPUs (AMD EPYC)."]}}